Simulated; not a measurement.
{"formula": "Cs3Ho2Br9", "space_group": "R-3c", "property": "relaxed structure and formation energy", "method": {"name": "r²SCAN+rVV10", "program": "our DFT code", "known_error": "On compounds with a large volume per atom in our tests, it missed measured formation enthalpies by 0.06 eV per atom and volumes by 1.7% on average. Its competing phases and elements may have used one too. Put on one zero, their energies agreed within 0.13 meV per atom in nine of ten, but about one magnetic run in fifty ended in another state."}, "notes": ["A learned potential took the relaxation's first steps, and DFT finished it. No distortion of lower symmetry was looked for, except any that an order of spins or orbitals brings, so the crystal may be unstable against one.", "The hull is built from a list of measured and predicted phases of these elements, in the same method. Most of those were relaxed by a learned potential and then loosely by DFT, which in a few left the potential's cell as it was.", "A label such as Br1 counts that element's sites, in the structure's order.", "Our list of phases has no other structure of this formula, so none was compared.", "Ho is calculated as trivalent, with its 4f electrons held in the core, so their moment and levels are left out. Its PAW file is pslibrary's, regenerated with an added f projector that was set by agreement with VASP.", "Holding 4f in the core leaves false steps in formation energy from one lanthanide to the next. The energy above the hull mostly cancels these steps. A frozen 4f shell overstates the lanthanides' contraction. In our r²SCAN tests against measured cells, insulators' volumes were typically 2% too large with Pr or Nd and 1 to 2% too small with Dy to Tm, against 0.5% too large with Y, La or Lu.", "The gap in r²SCAN+rVV10 is usually too narrow, but the 4f levels that are left out, above all Pr's and Tb's, can really lie inside a wide gap, and make the real one narrower still."], "structure": {"cell": {"a": 13.473, "c": 19.093}, "sites": [["Cs", "18e", 0.3381, 0, 0.25], ["Ho", "12c", 0, 0, 0.1496], ["Br", "18e", 0.8411, 0, 0.25], ["Br", "36f", 0.0061, 0.1794, 0.4154]], "relaxed_in": "r²SCAN+rVV10", "before_relaxation": {"source": "a measured one from the Crystallography Open Database", "space_group": "R-3c", "cell": {"a": 13.467, "c": 19.09}, "sites": [["Cs", "18e", 0.3382, 0, 0.25], ["Ho", "12c", 0, 0, 0.149], ["Br", "18e", 0.8422, 0, 0.25], ["Br", "36f", 0.0067, 0.1809, 0.4151]]}}, "values": {"formation_energy_eV_per_atom": -2.173, "energy_above_hull_meV_per_atom": 0, "band_gap_eV": 4.49, "gap_is_direct": true, "least_direct_gap_eV": 4.49, "density_g_per_cm3": 4.81, "volume_Å3_per_atom": 35.73, "magnetic_order_without_4f_moments": "none", "dimensions_of_bonding": 3, "is_polar": false, "nearest_neighbours_Å": {"Ho–Br": 2.68, "Cs–Br": 3.82}, "neighbours": {"Cs": "12 Br at 3.82 to 3.95 Å [CsBr₁₂ anticuboctahedron]", "Ho": "6 Br (3 at 2.68 and 3 at 2.87 Å) [HoBr₆ octahedron, angles 80 to 100°]", "Br1": "2 Ho at 2.87 Å (84° apart) and 4 Cs (2 at 3.94 and 2 at 3.95 Å)", "Br2": "1 Ho at 2.68 Å and 4 Cs (2 at 3.82, 1 at 3.84 and 1 at 3.91 Å)"}, "shortest_distances_of_other_pairs_Å": {"Ho–Ho": 3.83}, "lowest_mixture_of_other_formulas": [{"formula": "Cs3HoBr6", "space_group": "C2/c", "share_of_atoms": 0.571, "formation_energy_eV_per_atom": -2.153, "structure_is_by_analogy": true}, {"formula": "CsHo2Br7", "space_group": "Pnma", "share_of_atoms": 0.429, "formation_energy_eV_per_atom": -2.154, "structure_is_by_analogy": true}], "energy_above_that_mixture_meV_per_atom": -20}, "measured": ["Measured at an unlisted temperature: a = 13.467 Å and c = 19.090 Å (Dönni et al., Journal of Solid State Chemistry 81, 278, 1989; COD 1529811). The relaxed volume is 0.1% larger. In the measured cell, the relaxed fractional coordinates put every atom within 0.02 Å of its measured place.", "Measured: volume 35.69 Å³/atom (diffraction)."], "notes_on_the_results": {"notes": ["Through its 6 Br, Ho shares a face with 1 Ho. That count leaves out Cs.", "The formation energy is relative to bcc Cs, hcp Ho (taken without spin, though weak 5d moments would lower that metal by about 20 meV per atom in r²SCAN with 4f frozen) and solid Br₂.", "No moments survive from a start with parallel spins.", "The band gap is direct, at Γ."]}, "run_times": {"relaxation_and_ground_state": ["The learned potential PET-OMat, first guess at the structure, which DFT may not use (28 atoms): 9 s on 4 vCPUs (AMD EPYC).", "Our DFT code, r²SCAN+rVV10 single point (28 atoms, 3×3×3 k-mesh, spin-polarised): 17 s on 16 vCPUs (AMD EPYC).", "Our DFT code, r²SCAN+rVV10 relaxation, 2 runs (28 atoms): 13 s (50 k-points, 2 steps) and 17 s (3×3×3 k-mesh, 6 steps) on 16 vCPUs (AMD EPYC).", "Our DFT code, r²SCAN+rVV10 single point with band energies, 2 runs (28 atoms, 3×3×3 k-mesh): 12 s (bands at 3 k-points) and 27 s (bands at 24 k-points) on 16 vCPUs (AMD EPYC).", "Together these used 24 vCPU-minutes."]}}